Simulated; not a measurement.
{"formula": "Y2Ag3", "space_group": "Fdd2", "property": "optical response and colour of a metal", "method": {"name": "r²SCAN", "program": "dft", "known_error": "In our tests on 21 metals, its reflectance near 633 nm missed the measured one by 4 percentage points in the median, but by 19 to 28 in copper, TiN and AuAl₂, and in an earlier test by 38 in VN."}, "notes": ["The spectrum is that of independent particles, without local fields or spin–orbit coupling. The free electrons' damping isn't calculated, but taken as 0.1 eV. The transitions between bands are smeared by 0.1 eV, and their lifetimes, which would smooth peaks and dips, are left out.", "A reflectance is a flat surface's at normal incidence, and the colour is that of its mirror reflection in daylight. They and ε are means over polarisations. The film is free-standing and has that mean ε, and the sunlight is AM1.5G. The sphere is far smaller than the wavelength, and a value for a range is a mean over photon energy.", "r²SCAN puts the filled d bands of Ag too high, so any transitions from them begin too low, in a true metal by some tenths of an eV.", "The lowest plasmon is taken as the first energy at which ε₁ rises through zero with an ε₂ under 2, or under 5 if that zero is sharp. The strongest peak of energy loss can lie far higher. Over 8 eV ε₁ often grazes zero, so the plasmon can be many eV wide, and another zero could have counted. Its energy hasn't been tested against measurement."], "caution": "The crystal's structure or ground state is in some doubt; see the notes after the results.", "values": {"unscreened_plasma_energy_of_free_electrons_eV": 2.73, "least_unscreened_plasma_energy_over_polarisations_eV": 2.58, "polarisation_of_plasmon_and_onset": "along a", "lowest_plasmon_eV": 10.15, "interband_onset_eV": null, "reflectance_percent": {"450 nm": 57, "550 nm": 67, "633 nm": 71, "650 nm": 71}, "permittivity_at_633_nm": {"ε1": -12, "ε2": 12}, "interband_ε2": {"0.5 eV": 117, "0.75 eV": 63, "1 eV": 42, "1.25 eV": 30, "1.5 eV": 23, "2 eV": 11, "3 eV": 4.2, "5 eV": 5.6}, "plasmonic_quality_−ε1/ε2_at_633_nm": 1.0, "colour_CIELAB": {"L*": 86, "a*": -2, "b*": 9, "C*": 9}, "sunlight_absorbed_by_an_opaque_piece_percent": 32, "daylight_through_a_10_nm_film_percent": 38, "width_of_hyperbolic_range_eV": 0.0, "absorption_of_a_small_sphere_in_water_um2_per_um3": {"400 to 700 nm": 35, "700 to 1350 nm": 4.4}, "mean_interband_ε2_from_800_to_2500_nm": 48}, "structure": {"cell": {"a": 10.081, "b": 15.473, "c": 5.881}, "sites": [["Y", "16b", 0.0771, 0.1979, 0], ["Ag", "8a", 0, 0, 0.1601], ["Ag", "16b", 0.0679, 0.1203, 0.5071]], "relaxed_in": "r²SCAN", "starting_structure": "a calculated one from the Alexandria database"}, "ground_state": {"method": "r²SCAN", "program": "dft", "energy_above_hull_meV_per_atom": 89, "magnetic_order": "none"}, "notes_on_the_results": {"notes": ["The free electrons' plasma energy is 2.73 eV (2.9 along a, 2.7 along b and 2.6 along c). The plasmon is given for light polarised along a, where the crystal conducts best. That polarisation's ε₁ first rises through zero at 4.11 eV, but with an ε₂ of 3.9 that is too damped to count as a plasmon. With such a loss a zero counts only if its width is under a fifth of its energy, and this one's width is 3.00 eV. The lowest zero that is sharp, or has little loss, is the plasmon at 10.15 eV.", "Up to 8 eV, the mean ε₂ of the transitions between bands has a local peak of 7.1 at 5.9 eV. For light polarised along a, the ε₂ of the transitions between bands is already over 1 at 0.3 eV, the lowest energy that is looked at, so no onset is given. A clear window, in which it stays under 1 just above the plasmon, is looked for only where the plasmon lies under 5 eV.", "At 633 nm, depending on the polarisation, it reflects 72% along a, 67% along b and 72% along c, a contrast of 5 points.", "Between 0.5 and 5 eV, a small sphere of it in water absorbs with its most prominent peak at 3.02 eV, where its cross-section for each volume is 70 μm² per μm³ and ε is −3.8 + 4.2i for the polarisation that absorbs most. The sphere's plasmon needs ε₁ near −3.5 and a small ε₂.", "From 3.48 eV to 4.10 eV, ε₁ is negative for one polarisation and positive for another, and that is the widest of several such stretches. But to count as hyperbolic it has to be larger in size than ε₂ in both, and no such range is 0.05 eV wide. Within that stretch it comes nearest at 3.78 eV, where ε is −0.82 + 4.4i along a, 0.80 + 4.3i along b and 0.17 + 5.0i along c.", "The remaining notes are on the crystal's structure and ground state.", "Another structure of this formula, one from Alexandria in space group I4/mmm, lies 71 meV per atom below the crystal."]}, "run_times": {"this_property": ["r²SCAN single point with independent-particle optics (10 atoms, 240 k-points, 120-point k-mesh for the optics, 165 bands, k·p interpolation between the k-points): 4.2 min on 4 vCPUs (Intel Xeon)."]}}